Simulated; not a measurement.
{"formula": "Ba2FeIr3O12", "space_group": "R-3m", "property": "electric field gradients and quadrupole couplings", "method": {"name": "r²SCAN", "program": "dft", "known_error": "These runs use the DFT code's usual PAW data, as the ground state did."}, "notes": ["The gradients are for atoms at rest. Vzz is the tensor's principal value of largest size. A coupling is the size of eQVzz/h, for the isotope's tabulated quadrupole moment Q (Stone, IAEA, INDC(NDS)-0833, 2021). A site's number counts its element's sites in the structure's order.", "Spin–orbit coupling is left out, which can move the gradients at and beside Ir. In our tests it moved some heavy elements' by next to nothing, and Bi's in Bi₂Se₃ by over half.", "The gradients are those of the magnetic state, whose order, uneven filling of the orbitals or slight distortion can give a site a gradient or an asymmetry that the structure's symmetry forbids. Where it makes a site's atoms differ, the largest is given. An NQR line leaves out the hyperfine field of that order, which would split it.", "The gradient at Ir depends on how its open d shell is filled, which spin–orbit coupling, left out here, can change. In our tests on four salts of Fe with nearly degenerate d orbitals, the splittings were mostly 1.6 to 3 times too large.", "The remaining notes are on the crystal's structure and ground state.", "Without a U, r²SCAN can turn an insulating oxide or halide with moments into a metal.", "The magnetic orders were compared without spin–orbit coupling, which is strong on Ir, and can change which is lowest.", "r²SCAN can give a metal moments that are too large, or that the real one lacks, and can choose the wrong order."], "caution": "Some of these results are doubtful; see the notes after them.", "values": {"sites": {"Ba": {"Vzz_1e21_V_per_m2": -1.92, "asymmetry": 0.0, "isotope": "137Ba", "quadrupole_coupling_size_MHz": 10.9, "highest_NQR_line_MHz": 5.47}, "Fe": {"Vzz_1e21_V_per_m2": 1.9, "asymmetry": 0.0}, "Ir": {"Vzz_1e21_V_per_m2": -22.4, "asymmetry": 0.71, "Vzz_axis": "at 47° to its shortest bond (to O)", "isotope": "191Ir", "quadrupole_coupling_size_MHz": 442, "highest_NQR_line_MHz": 239}, "O1": {"Vzz_1e21_V_per_m2": 7.47, "asymmetry": 0.12, "isotope": "17O", "quadrupole_coupling_size_MHz": 4.62, "highest_NQR_line_MHz": 1.38}, "O2": {"Vzz_1e21_V_per_m2": 8.33, "asymmetry": 0.21, "isotope": "17O", "quadrupole_coupling_size_MHz": 5.15, "highest_NQR_line_MHz": 1.53}}}, "structure": {"cell": {"a": 7.031, "c": 16.877}, "sites": [["Ba", "6c", 0, 0, 0.3556], ["Fe", "3a", 0, 0, 0], ["Ir", "9d", 0.5, 0, 0.5], ["O", "18h", 0.1271, 0.8729, 0.9418], ["O", "18h", 0.1343, 0.8657, 0.2022]], "relaxed_in": "r²SCAN", "starting_structure": "a calculated one from the Alexandria database"}, "ground_state": {"method": "r²SCAN", "program": "dft", "energy_above_hull_meV_per_atom": 37, "magnetic_order": "ferrimagnetic", "kind_of_order_is_decided_in_this_method": false}, "notes_on_the_results": {"notes": ["By Löwdin's projections in the DFT code, Ir's d orbitals hold 6.73 electrons, and dxy + dx²−y² − (dxz + dyz)/2 − dz² is −0.39, with z along the axis of Vzz. These counts move charge from anions to cations, so they compare only between sites with like neighbours, and to about 0.03 electron. A positive imbalance makes Vzz more positive, but uneven p orbitals, which aren't counted, often outweigh it.", "The gradient at Ir is less sure than the known error says.", "At Ba, Fe, O1 and O2, a coarser mesh of k-points may change the gradient by up to a quarter, or by 0.04 × 10²¹ V/m² where it is small.", "The remaining notes are on the crystal's structure and ground state.", "The crystal's relaxation moved far from the starting structure.", "The magnetic order is undecided, since the lowest states are too close to rank with confidence.", "Spin–orbit coupling takes the ground state's density of states at the Fermi level from 0.23 to 0.29 per eV per atom."]}, "run_times": {"this_property": ["r²SCAN single point with electric field gradients (18 atoms, 9×9×9 k-mesh, spin-polarised): 78 s on 16 vCPUs (Intel Xeon).", "r²SCAN single point with electric field gradients on a coarser k-mesh as a check (18 atoms, 7×7×7 k-mesh, spin-polarised): 75 s on 4 vCPUs (Intel Xeon).", "r²SCAN single point (18 atoms, 432 k-points, spin-polarised): 51 s on 16 vCPUs (Intel Xeon).", "Together these used 39 vCPU-minutes."]}}